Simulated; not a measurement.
{"formula": "TiCuGe", "space_group": "Pnma", "property": "surface energy and work function", "of": {"face": "(0 0 1)", "termination": "Cu, with Ge at 0.36 Å beneath it as cut"}, "method": {"name": "r²SCAN on a slab", "program": "dft", "known_error": "In our r²SCAN tests, work functions were 0.2 eV too low on average and up to 0.7 (37 faces of 16 crystals), and five elements' mean surface energies within 21% of measurement; compounds' are untested."}, "notes": ["The surface stress is rough: in our test on one face of a metal, it went from 0.8 to 1.9 N/m with the mesh and the thickness.", "The slab is bare and stoichiometric. A learned potential (PET-OMat) chose its cut and starting positions, from which r²SCAN relaxed it. A reconstruction may have been missed, and no other thickness was tried.", "The remaining notes are on the crystal's structure and ground state.", "A real form can lie above another if it is made at high pressure or temperature. DFT can also misrank two forms, as r²SCAN puts rutile above anatase, and hcp Co above bcc."], "structure": {"cell": {"a": 6.263, "b": 3.799, "c": 7.246}, "sites": [["Ti", "4c", 0.0212, 0.25, 0.1847], ["Cu", "4c", 0.1526, 0.25, 0.5672], ["Ge", "4c", 0.2632, 0.25, 0.8832]], "relaxed_in": "r²SCAN", "starting_structure": "a calculated one from the Materials Project", "slab": {"atoms": 24, "thickness_A": 14.5, "surface_cell": {"a": 3.8, "b": 6.26, "gamma": 90.0}}}, "values": {"surface_energy_J_per_m2": 1.85, "work_function_eV": 4.53, "tensile_surface_stress_averaged_over_directions_N_per_m": 2.3, "outer_atoms_move_out_from_slab_middle_A": {"Cu": -0.09}}, "ground_state": {"method": "r²SCAN", "program": "dft", "energy_above_hull_meV_per_atom": 22, "magnetic_order": "none"}, "notes_on_the_results": {"notes": ["The cut breaks 16.8 Cu–Ge (2.38 Å), 16.8 Ti–Cu (2.89 to 2.94 Å), 8.4 Cu–Cu (2.87 Å), 8.4 Ti–Ge (2.66 Å) and 8.4 Ti–Ti (3.29 Å) bonds per nm², for the two new faces together.", "Another cut of this face gives 1.78 J/m², as the mean of its two sides.", "Another cut of this face gives 1.83 J/m², as the mean of its two sides.", "The remaining notes are on the crystal's structure and ground state.", "The crystal lies 22 meV per atom above another structure of this formula, one built by analogy with a form of HfCuGe, in space group I4/mmm."]}, "run_times": {"this_property": ["The learned potential PET-OMat, first guess at the structure, which DFT may not use (12 atoms): 10 s on 4 vCPUs (Intel Xeon).", "The learned potential PET-OMat, screening and relaxations of candidate slabs, 3 runs (at most 112 atoms): from 61 s (1 face) to 4.1 min (13 faces) on 16 vCPUs, summing to 6.2 min.", "r²SCAN relaxation in a fixed cell, 5 runs (cell with vacuum): from 34 s (24 atoms, 50 k-points, 5 steps) to 3.0 min (48 atoms, 30 k-points, 5 steps) on 16 vCPUs, summing to 6.5 min.", "r²SCAN single point, 7 runs: from 18 s (12 atoms, 1,320 k-points) to 2.0 min (48 atoms, 75 k-points, cell with vacuum) on 16 vCPUs, summing to 7.5 min.", "r²SCAN single point, 2 runs (12 atoms): 60 s (1,215 k-points) and 1.9 min (1,296 k-points) on 4 vCPUs (Intel Xeon 6975P-C).", "Together these used 5.6 vCPU-hours.", "These runs were for 5 cuts of its faces together."]}}